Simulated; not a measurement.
{"formula": "LiSiBO4", "space_group": "I-4", "property": "infrared spectrum", "method": {"name": "r²SCAN, from the harmonic vibrations at Γ and the Born charges", "program": "dft", "known_error": "In our tests of r²SCAN on 200 measured infrared and Raman lines of 41 crystals, half of the frequencies were within 1.6% and nine in ten within 7%, soft ones worst, but no intensity was compared with a measurement."}, "notes": ["By symmetry, the optical modes are 3A, seen in Raman spectra alone; and 5B + 5E, seen in both Raman and infrared spectra.", "Only a few kinds of bond are examined in naming a mode's motion, so it may also stretch others.", "The lines are at their harmonic, transverse frequencies. Stability away from Γ wasn't calculated. Intensities are areas, averaged over directions and for a mole of the formula as it's written. A relative one has the largest as 100, and is null where symmetry forbids the line. Brackets give the direction of the field that is absorbed. Only the main shares of the kinetic energy are given.", "The remaining notes are on the crystal's structure and ground state.", "The gap in r²SCAN is typically 20 to 30% too narrow, by our tests."], "values": {"infrared_active_lines": 10, "strongest_line_cm-1": 961, "its_intensity_km_per_mol": 2470, "total_intensity_km_per_mol": 5793, "highest_polar_longitudinal_frequency_cm-1": 1182, "lines": [{"frequency_cm-1": 273, "symmetry": "E (⊥ c)", "relative_intensity": 2, "raman_active": true, "kinetic_energy": "O 96%"}, {"frequency_cm-1": 288, "symmetry": "B (∥ c)", "relative_intensity": 8, "raman_active": true, "kinetic_energy": "Li 93%"}, {"frequency_cm-1": 406, "symmetry": "E (⊥ c)", "relative_intensity": 17, "raman_active": true, "kinetic_energy": "Li 91%"}, {"frequency_cm-1": 455, "symmetry": "A", "relative_intensity": null, "raman_active": true, "kinetic_energy": "O 100%"}, {"frequency_cm-1": 521, "symmetry": "B (∥ c)", "relative_intensity": 16, "raman_active": true, "kinetic_energy": "O 62%, Si 37%"}, {"frequency_cm-1": 522, "symmetry": "A", "relative_intensity": null, "raman_active": true, "kinetic_energy": "O 100%"}, {"frequency_cm-1": 601, "symmetry": "E (⊥ c)", "relative_intensity": 19, "raman_active": true, "kinetic_energy": "O 54%, Si 37%"}, {"frequency_cm-1": 609, "symmetry": "B (∥ c)", "relative_intensity": 0, "raman_active": true, "kinetic_energy": "O 95%"}, {"frequency_cm-1": 891, "symmetry": "B (∥ c)", "relative_intensity": 0, "raman_active": true, "kinetic_energy": "B 46%, Si 29%, O 25%"}, {"frequency_cm-1": 919, "symmetry": "E (⊥ c)", "relative_intensity": 17, "raman_active": true, "kinetic_energy": "B 62%, O 20%, Si 18%", "motion": "stretches B–O"}, {"frequency_cm-1": 939, "symmetry": "B (∥ c)", "relative_intensity": 57, "raman_active": true, "kinetic_energy": "O 55%, B 40%", "motion": "stretches B–O"}, {"frequency_cm-1": 961, "symmetry": "E (⊥ c)", "relative_intensity": 100, "raman_active": true, "kinetic_energy": "O 65%, B 19%, Si 16%", "motion": "stretches B–O"}, {"frequency_cm-1": 1003, "symmetry": "A", "relative_intensity": null, "raman_active": true, "kinetic_energy": "O 100%"}]}, "structure": {"cell": {"a": 4.391, "c": 6.829}, "sites": [["Li", "2a", 0, 0, 0], ["Si", "2b", 0, 0, 0.5], ["B", "2c", 0, 0.5, 0.25], ["O", "8g", 0.1552, 0.2719, 0.3719]], "relaxed_in": "r²SCAN", "starting_structure": "a calculated one from the Materials Project"}, "ground_state": {"method": "r²SCAN", "program": "dft", "energy_above_hull_meV_per_atom": 0, "magnetic_order": "none"}, "notes_on_the_results": {"notes": ["The Born charges, as means over directions and each element's atoms, are 1.09 for Li, 3.25 for Si, 2.52 for B and −1.71 for O. A line's dipole needn't follow from the mean Born charges, since their principal values run from −2.61 to −1.15 for O."]}, "run_times": {"this_property": ["r²SCAN DFPT Γ-point phonons, permittivity and Born charges with their ground state (7 atoms, 128 k-points, further k-points of its own for the field's response): 18 s on 4 vCPUs (AMD EPYC)."]}}